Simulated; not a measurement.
{"fragment": "Co(Me-amd)2", "formula": "CoC8H18N4", "covered_by": "Cl*, 10 in the cell, or 6.4 a nm²", "abbreviations": {"Me-amd": "N,N'-dimethylacetamidinate, C4H9N2"}, "face": "CoSi(100)", "about": "Part of a network of reactions for the thermal atomic layer deposition of CoSi on itself. The slab was cut from the crystal at rev-vdW-DF2's lattice (a = 4.419 Å), and is 7.5 Å thick, with its lowest 50% of atoms held and Co and Si outermost. In rev-vdW-DF2 it had the lowest surface energy, by only 1 to 3%, of 29 endings of 6 low-index faces that aren't polar, each in its smallest cell, at chemical potentials midway between those of the film's equilibria with its two neighbouring solids. In rev-vdW-DF2's tests of this slab with Cl, CO and an adatom, a finer k-mesh than the energies' moved an energy of adsorption by up to 0.008 eV (0.5%), a wider cell (where the site was the same) by 0.005 eV (0.3%), and more held layers by 0.01 eV (0.7%), where the percentages are of those energies' mean size. The clean slab has no moment in rev-vdW-DF2, but r²SCAN+rVV10 has a magnetic state that is 20 meV an atom lower, which isn't used.", "method": "Plane-wave PAW DFT in our DFT code. rev-vdW-DF2 made the structures and vibrations, from starts that learned potentials proposed, and r²SCAN+rVV10, optB88-vdW and RPBE are single points on those structures. optB88-vdW is close kin to rev-vdW-DF2, so their agreement shows little. RPBE has no dispersion, so it binds large fragments too weakly, to the slab and to each other. A star marks what is adsorbed. Energies are electronic, with no zero-point energy unless they say so. PET-MAD ran with D3 dispersion. The slab is Co64Si64, with its lowest 64 atoms held, in a cell of 1.56 nm² by 27.5 Å, with a dipole correction. Its k-mesh is 2×2 shifted for structures and 2×2 shifted for energies, which are extrapolated from a Gaussian smearing of 0.2 eV. Each energy had a search for lower electronic states. rev-vdW-DF2's also tested for a magnet, and the other methods have spin only where it found one. In a bond or a structure the slab's atoms are marked (s) and the layer's (l), and z is from the slab's highest atom under the layer alone. Atoms count as bonded within 1.22 times the sum of their covalent radii plus 0.1 Å, and hollows of different stacking aren't told apart. Wavenumbers are with the slab held still, so by the reduced mass the stretch of a bond to one of its atoms is too low, by up to about half where that atom is much the lighter. The layer is held still too, so the stretch of a heavy atom's bond to one of its light atoms can be several times too low. The layer's copies are spectators, and whatever the equation names is added to them. Every structure has that same count, which stay whole on the slab but are arranged anew, and its energy is taken against the layer alone, as its own search arranged it, which needn't be the lowest way. What is added can squeeze the spectators into the rest of a small cell, which can cost more than on a wide face at this coverage. Only a metal atom that is added, bare or in a complex, may bond to spectators, and not if one of its ligands is their like. Any other bond to one counts as another species, and so as another step. Whether such a layer would form, or last at a process's temperature, isn't tested here.", "the_layer_alone_in_rev-vdW-DF2": {"copies_by_their_bonds": {"Cl to 1 Co and 1 Si": 6, "Cl to 1 Co": 2, "Cl to 1 Si": 2}}, "known_errors": ["Against 9 binding energies of H, O and small molecules on Ru, Rh and Ir, derived from measurements, the mean absolute error was 0.33 eV (29% of the mean size) in rev-vdW-DF2, 0.49 (43%) in r²SCAN+rVV10, 0.33 (29%) in optB88-vdW and 0.29 (25%) in RPBE. In rev-vdW-DF2, all of them were too strong. RPBE's error is mostly that of NH₃ and two alkanes, which it binds too weakly or not at all. In rev-vdW-DF2, 7 differences between them of over 0.2 eV (0.61 on average) were 25% off, and 100% had the right sign. So rev-vdW-DF2 missed our pass mark (0.2 eV and 25%, with differences under 50% off and 85% right in sign). Trends between faces are barely tested. No measured case had a halogen, a precursor or a large ligand, or was on Mo or a compound.", "In all 26 whole reactions that were checked against tabulated enthalpies (of metal halides, carbonyls and RuO₄), all four methods put the way from the gaseous precursor to the film too far uphill, by a mean 1.6 to 1.9 eV a molecule (47% to 57% of the mean size). Their spread doesn't show this error, and how it's shared among the steps is unknown.", "That check is of clean faces. Among spectators only two values were checked, water's binding among O on Ru and CO's barrier to burning among O on Rh (with 0.44 of a layer, against the measured 0.5), and the mean absolute error was 0.18 eV (20% of the mean size) in rev-vdW-DF2, 0.33 (37%) in r²SCAN+rVV10, 0.18 (21%) in optB88-vdW and 0.27 (30%) in RPBE. These are too few for a pass.", "A lower arrangement may exist. A fragment that is no step's reactant has seldom had such a start.", "Of 161 random states and tops on covered faces, a search twice as long from another seed found one lower by over 0.1 eV for 29 (18%), by 1.12 eV at most, and only a higher one for 25. It found one for 1 of the 2 that had none.", "In 14 random cases with no spin in the narrower cells, VASP's r²SCAN+rVV10 gave the saddles' heights over their two ends within 0.008 eV of this program's on average (1.0% of their mean size), and 0.04 eV at worst."], "search": "The learned potential PET-MAD relaxed 56 starts, and then 32 changes to the lowest. The starts brought the free molecule down onto the layer or into a hole in it, or took its poses from the clean face, so a lower form may lie behind a barrier. One more had DFT's state on the clean face, held while the spectators settled. Another learned potential relaxed the lowest again. DFT relaxed 6 of the proposed structures.", "reaction": "Co(Me-amd)2(g) → Co(Me-amd)2*", "its_energy_eV": {"covered": {"rev-vdW-DF2": -2.84, "r²SCAN+rVV10": -2.94, "optB88-vdW": -2.89, "RPBE": 1.35, "range": "4.29 eV, 171% of their mean size (0.10 eV without RPBE)", "signs": "differ, but only by RPBE's"}, "clean": {"rev-vdW-DF2": -4.86, "r²SCAN+rVV10": -4.98, "optB88-vdW": -4.9, "RPBE": -2.43}}, "rise_from_the_clean_face_eV": {"rev-vdW-DF2": 2.02, "r²SCAN+rVV10": 2.04, "optB88-vdW": 2.01, "RPBE": 3.78, "range": "1.77 eV, 72% of their mean size (0.03 eV without RPBE)", "signs": "agree"}, "entrance": "PET-MAD pressed the molecule through the layer onto the slab and lifted it off in several ways, and DFT relaxed only the highest point of the lowest one or two, with the height of its centre held and springs that keep its bonds from stretching far, which can raise it. A point whose layer then moved by over 0.8 Å is passed over, so the easiest way in may be lower. It lay 3.8 Å from the slab, and at -1.35 eV against the free molecule in rev-vdW-DF2. So no clear barrier over the gas was seen, but the potential may hide one further in.", "in_rev-vdW-DF2": {"bonded": "Co to 3 Co and 2 Si; N to 1 Co (×2); N to 1 Si", "bonded_on_the_clean_face": "Co to 3 Co and 2 Si; N to 1 Co (×2); N to 1 Si", "bonds_to_the_slab_Å": {"Co1–Si(s)": [2.2, 2.24], "Co1–Co(s)": [2.5, 2.54, 2.7], "N12–Co(s)": [1.94], "N21–Si(s)": [1.85], "N27–Co(s)": [1.98]}, "own_bonds_Å": {"Co1–N6": 1.85, "C2–N6": 1.46, "N6–C7": 1.34, "C7–C8": 1.51, "C7–N12": 1.33, "N12–C13": 1.46, "C17–N21": 1.47, "N21–C22": 1.33, "C22–C23": 1.5, "Co1–N27": 2.15, "C22–N27": 1.36, "N27–C28": 1.48}, "bader_charge_e": -0.59, "bader_charges_e": {"Co1": 0.19, "C2": 0.33, "N6": -1.08, "C7": 1.02, "C8": 0.02, "N12": -1.07, "C13": 0.3, "C17": 0.32, "N21": -1.4, "C22": 0.98, "C23": 0.01, "N27": -1.08, "C28": 0.3}, "work_function_eV": {"the_layer_alone": 6.02, "with_it": 4.57}, "moment_of_the_cell_μB": 1.63, "to_the_nearest_spectators_Å": ["H18–Cl(l) 2.50", "H14–Cl(l) 2.50", "H31–Cl(l) 2.66"], "structure_Å": "Co1 0.00 0.00 0.90; C2 -0.53 0.86 3.52; H3 -0.55 1.87 3.94; H4 -0.46 0.13 4.35; H5 -1.50 0.72 3.01; N6 0.55 0.67 2.54; C7 1.80 1.06 2.82; C8 2.17 1.51 4.21; H9 1.29 1.72 4.82; H10 2.79 2.42 4.17; H11 2.76 0.73 4.73; N12 2.73 1.02 1.87; C13 4.10 1.26 2.32; H14 4.30 2.33 2.47; H15 4.33 0.71 3.25; H16 4.79 0.89 1.55; C17 -4.34 -1.58 2.43; H18 -4.52 -2.56 2.89; H19 -4.37 -0.79 3.20; H20 -5.15 -1.39 1.72; N21 -3.06 -1.57 1.72; C22 -1.95 -1.87 2.38; C23 -2.07 -2.29 3.82; H24 -2.55 -3.29 3.84; H25 -1.11 -2.37 4.33; H26 -2.72 -1.61 4.37; N27 -0.75 -1.84 1.73; C28 0.41 -2.31 2.53; H29 0.58 -1.68 3.41; H30 1.31 -2.24 1.91; H31 0.29 -3.36 2.83; Co(s) -1.43 0.29 -1.13; Si(s) 0.80 -0.64 -1.05; Si(s) 0.23 2.00 -0.08; Co(s) 2.39 0.83 -0.04; Co(s) -0.71 -2.17 -0.22; Si(s) -2.92 -1.22 -0.09; Cl(l) -4.07 -4.79 1.84; Cl(l) 5.92 4.14 1.88; Cl(l) 2.29 -4.78 1.82"}, "notes": ["Each method takes the free molecule at its own lowest spin, with 1 unpaired electron in rev-vdW-DF2, but 3 in r²SCAN+rVV10. On the surface they all began from rev-vdW-DF2's spin, so one that favours another may bind it too weakly, by up to several tenths of an eV."], "notes_on_the_results": {"doubts": ["Co(Me-amd)2* has a moment, but r²SCAN+rVV10 would make the whole slab a magnet. So that method ran without spin, and its energy includes rev-vdW-DF2's change with spin, of -0.05 eV.", "Co(Me-amd)2* on the clean face has a moment, but r²SCAN+rVV10 would make the whole slab a magnet. So that method ran without spin, and its energy includes rev-vdW-DF2's change with spin, of -0.06 eV."]}, "run_times": ["a search for a fragment's layers with the learned potential PET-MAD (152 atoms): 6,152 s on 16 vCPUs (AMD EPYC).", "anneals by molecular dynamics, and relaxations with a learned potential, and not DFT (138 atoms): 116 s on one shared H100.", "relaxations with a learned potential, and not DFT, 2 runs (138 to 169 atoms): 2 to 3 s each on one shared H100.", "rev-vdW-DF2 relaxation of a slab in our DFT code, 10 runs (138 to 169 atoms): 131 to 4,531 s each on 16 vCPUs (AMD EPYC, Intel Xeon).", "rev-vdW-DF2 single point on a slab in our DFT code, with a search for lower electronic states, 9 runs (138 to 169 atoms): 67 to 3,978 s each on 16 vCPUs (AMD EPYC, Intel Xeon).", "a search for a fragment's poses with the learned potential PET-MAD (159 atoms): 3,220 s on 16 vCPUs (AMD EPYC).", "a search for a fragment's poses among spectators with the learned potential PET-MAD, 2 runs (169 atoms): 2,233 to 3,246 s each on 16 vCPUs (AMD EPYC).", "a search for spectators' places around a held fragment with the learned potential PET-MAD (169 atoms): 279 s on 16 vCPUs (Intel Xeon).", "r²SCAN+rVV10 single point on a slab in our DFT code, with a search for lower electronic states, 4 runs (138 to 169 atoms): 334 to 994 s each on 16 vCPUs (AMD EPYC, Intel Xeon).", "optB88-vdW single point on a slab in our DFT code, with a search for lower electronic states, 4 runs (138 to 169 atoms): 75 to 3,419 s each on 16 vCPUs (AMD EPYC, Intel Xeon).", "RPBE single point on a slab in our DFT code, with a search for lower electronic states, 4 runs (138 to 169 atoms): 50 to 2,668 s each on 16 vCPUs (AMD EPYC, Intel Xeon).", "rev-vdW-DF2 force constants of an adsorbate by finite differences in our DFT code, 6 runs (169 atoms): 1,970 to 3,829 s each on 16 vCPUs (AMD EPYC, Intel Xeon).", "rev-vdW-DF2 relaxation with a molecule's height held in our DFT code, with the learned potential PET-MAD choosing the steps, 2 runs (169 atoms): 1,050 to 1,732 s each on 16 vCPUs (AMD EPYC)."]}